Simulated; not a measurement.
{"formula": "Li4PaHf3S8", "space_group": "R-3m", "property": "electric field gradients and quadrupole couplings", "method": {"name": "r²SCAN", "program": "dft", "known_error": "In our tests on 74 crystals, none a known magnet or with a U, 83 quadrupole couplings lay typically 10% from the measured ones, but small ones can be far off, and in four salts with nearly degenerate d orbitals Fe's Mössbauer splittings were mostly 1.6 to 3 times too large."}, "notes": ["The gradients are for atoms at rest. Vzz is the tensor's principal value of largest size. A coupling is the size of eQVzz/h, for the isotope's tabulated quadrupole moment Q (Stone, IAEA, INDC(NDS)-0833, 2021). A site's number counts its element's sites in the structure's order.", "Spin–orbit coupling is left out, which can move the gradients at and beside Pa and Hf. In our tests it moved some heavy elements' by next to nothing, and Bi's in Bi₂Se₃ by over half.", "The gradients are those of the magnetic state, whose order, uneven filling of the orbitals or slight distortion can give a site a gradient or an asymmetry that the structure's symmetry forbids. Where it makes a site's atoms differ, the largest is given. An NQR line leaves out the hyperfine field of that order, which would split it.", "The remaining notes are on the crystal's structure and ground state.", "Few compounds of Pa have been made, so a missing competing phase is likelier than usual.", "A partly filled 5f shell has several states in r²SCAN, and a calculation can end in one that is up to 0.1 eV per atom above the lowest, with another gap and another ranking of the magnetic orders. In our tests, r²SCAN's volumes for metals with moments on uranium, plutonium or americium ran from 6% too small to 15% too large.", "The ground state's moments on protactinium are the spins alone, without the orbital moments that spin–orbit coupling brings. The real moments on protactinium, and their order, may be quite different, and in many such metals they vanish.", "DFT can miss strong correlation in the 5f bands of protactinium, so the real states at the Fermi level may be quite different.", "r²SCAN can give a metal moments that are too large, or that the real one lacks, and can choose the wrong order."], "caution": "Some of these results are doubtful; see the notes after them.", "structure": {"cell": {"a": 7.264, "c": 18.937}, "sites": [["Li", "3a", 0, 0, 0], ["Li", "9e", 0.5, 0, 0], ["Pa", "3b", 0, 0, 0.5], ["Hf", "9d", 0.5, 0, 0.5], ["S", "6c", 0, 0, 0.2469], ["S", "18h", 0.1596, 0.8404, 0.0823]], "relaxed_in": "r²SCAN", "starting_structure": "a calculated one from the Alexandria database"}, "values": {"sites": {"Li1": {"Vzz_1e21_V_per_m2": 0.01}, "Li2": {"Vzz_1e21_V_per_m2": -0.01}, "Pa": {"Vzz_1e21_V_per_m2": null}, "Hf": {"Vzz_1e21_V_per_m2": 5.08, "asymmetry": 0.72, "isotope": "177Hf", "quadrupole_coupling_size_MHz": 414, "highest_NQR_line_MHz": 83.8}, "S1": {"Vzz_1e21_V_per_m2": 0.55, "asymmetry": 0.0, "isotope": "33S", "quadrupole_coupling_size_MHz": 0.928, "highest_NQR_line_MHz": 0.464}, "S2": {"Vzz_1e21_V_per_m2": -3.65, "asymmetry": 0.09, "isotope": "33S", "quadrupole_coupling_size_MHz": 6.12, "highest_NQR_line_MHz": 3.07}}}, "ground_state": {"method": "r²SCAN", "program": "dft", "energy_above_hull_meV_per_atom": 50, "magnetic_order": "antiferromagnetic"}, "notes_on_the_results": {"notes": ["In 10²¹ V/m², Vzz comes out as −2.01 (asymmetry 0.00) at Pa. That isn't given as a value, since the f shell may be partly filled, and this calculation can't be relied on for which of its orbitals are filled.", "At Hf, S1 and S2, a coarser mesh of k-points may change the gradient by up to a quarter, or by 0.04 × 10²¹ V/m² where it is small.", "At Li1 the asymmetry comes out as 0.00, with Vzz along c, and 7Li's coupling and highest NQR line as 0.0069 and 0.0034 MHz. Only Vzz is given as a value, and it shows only that the gradient is near zero, since in a metal so small a one may be mostly the k-mesh's noise.", "At Li2 the asymmetry comes out as 0.51, with Vzz at right angles to c, and 7Li's coupling and highest NQR line as 0.012 and 0.006 MHz. Only Vzz is given as a value, and it shows only that the gradient is near zero, since in a metal so small a one may be mostly the k-mesh's noise."]}, "run_times": {"this_property": ["r²SCAN single point with electric field gradients, 2 runs (32 atoms, spin-polarised): 55 s (108 k-points) and 73 s (196 k-points) on 16 vCPUs (Intel Xeon)."]}}